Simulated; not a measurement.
{"formula": "AgZn3F8", "space_group": "Cm", "property": "a calculation that gave no result", "of": {"calculation": "magnetocrystalline anisotropy", "settings": {"functional": "r2SCAN", "self-consistent": false}}, "method": {"name": "magnetocrystalline anisotropy, for the crystal as relaxed in r²SCAN", "program": "dft"}, "notes": ["The remaining notes are on the crystal's structure and ground state.", "r²SCAN can choose the wrong magnetic order, or give one to a crystal that really has none."], "caution": "The crystal's structure or ground state is in some doubt; see the notes after the results.", "structure": {"cell": {"a": 12.468, "b": 3.994, "c": 6.457, "beta": 96.57}, "sites": [["Ag", "2a", 0, 0, 0], ["Zn", "2a", 0.1408, 0, 0.4745], ["Zn", "2a", 0.308, 0, 0.8685], ["Zn", "2a", 0.4462, 0, 0.4643], ["F", "2a", 0.1461, 0, 0.1707], ["F", "2a", 0.1538, 0, 0.783], ["F", "2a", 0.299, 0, 0.5367], ["F", "2a", 0.4052, 0, 0.1474], ["F", "2a", 0.4733, 0, 0.7868], ["F", "2a", 0.6087, 0, 0.4561], ["F", "2a", 0.8359, 0, 0.8728], ["F", "2a", 0.9716, 0, 0.4378]], "relaxed_in": "r²SCAN", "starting_structure": "a calculated one from the Alexandria database"}, "ground_state": {"method": "r²SCAN", "program": "dft", "energy_above_hull_meV_per_atom": 94, "magnetic_order": "ferromagnetic", "kind_of_order_is_decided_in_this_method": false}, "notes_on_the_results": {"notes": ["The anisotropy is not settled, since second variation couldn't be solved, and self-consistent runs alone aren't made for an order of so low a symmetry. The finest k-mesh has 120 points, with a smearing of 0.05 eV.", "The remaining notes are on the crystal's structure and ground state.", "The magnetic order is undecided, since the lowest states are too close to rank with confidence.", "The gap depends on the order: in r²SCAN and on the same k-points, another state, with opposed spins and no net moment, has a gap that is 0.05 eV wider.", "Without a U, the gap in r²SCAN of a compound with moments on an open d shell can be several times too narrow."]}, "run_times": {"this_calculation": ["r²SCAN single point with force-theorem magnetic anisotropy, stopped by an error (12 atoms, 120 k-points, spin-polarised): 65 s on 16 vCPUs (AMD EPYC).", "r²SCAN single point (12 atoms, 120 k-points, spin-polarised): 56 s on 4 vCPUs (AMD EPYC).", "pymatgen, Ewald sums of magnetic dipoles: 1 s on 4 vCPUs (AMD EPYC).", "Together these used 21 vCPU-minutes."]}}